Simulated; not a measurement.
{"formula": "Ti3GeC2", "space_group": "P6_3/mmc", "property": "a first look at the phonon spectrum and its stability", "method": {"name": "harmonic phonons in a learned potential, starting from the crystal as relaxed in r²SCAN", "program": "the learned potential PET-MAD", "settings": {"potential": "PET-MAD"}, "run_in": "PET-MAD", "by_quantity": ["highest phonon at Γ without LO–TO splitting: PET-MAD, harmonic, on a structure that the potential relaxed and DFT didn't"], "in_general": "The potential, and not DFT, relaxes the crystal. Force constants come from moving each atom in a supercell. A potential has no electric fields or spins, so the LO–TO splitting is missing. In PET-MAD, 14 of 217 non-magnetic crystals known at room temperature have imaginary modes, and nine in ten of the stable ones' entropies lie within 8% of measured ones (CRC Handbook; Robie and Hemingway, 1995). The potential gives the forces, and no DFT is run. Our own scripts relax the crystal, and find the force constants and frequencies at the calculated wavevectors. phonopy interpolates, and the scripts sum over its modes.", "caveats": ["Dispersion: every mode's frequency in cm⁻¹ along three lines from Γ, in the reciprocal axes of the conventional cell, up to the wave that doubles the primitive cell. A point with * is interpolated. A mode with * that lies below the lowest calculated one may be the interpolation's own error."]}, "notes": ["Dispersion: every mode's frequency in cm⁻¹ along three lines from Γ, in the reciprocal axes of the conventional cell, up to the wave that doubles the primitive cell. A point with * is interpolated. A mode with * that lies below the lowest calculated one may be the interpolation's own error."], "caution": "Some of these results are doubtful; see the notes after them.", "values": {"has_no_imaginary_phonon_by_a_learned_potential": false, "lowest_optical_phonon_at_Γ_(negative_if_imaginary)_by_a_learned_potential_in_cm⁻¹": 79, "highest_phonon_at_Γ_without_the_LO_shift_by_a_learned_potential_in_cm⁻¹": 631, "lowest_phonon_among_the_waves_that_double_the_cell_(negative_if_imaginary)_by_a_learned_potential_in_cm⁻¹": 45, "most_imaginary_phonon_(negative_or_0_if_there_is_none)_by_a_learned_potential_in_cm⁻¹": -24, "top_of_the_phonon_spectrum_by_a_learned_potential_in_cm⁻¹": 658, "mean_phonon_frequency_by_a_learned_potential_in_cm⁻¹": null, "ratio_of_the_lowest_phonon_gap's_upper_edge_to_its_lower_(1_if_there_is_no_gap)_by_a_learned_potential": null, "zero-point_energy_by_a_learned_potential_in_meV_per_atom": null, "vibrational_entropy_at_298_K_by_a_learned_potential_in_J/(K·mol_of_atoms)": null, "harmonic_heat_capacity_at_298_K_by_a_learned_potential_in_J/(K·mol_of_atoms)": null}, "structure": {"cell": {"a": 3.09, "c": 17.803}, "sites": [["Ti", "2a", 0, 0, 0], ["Ti", "4f", "1/3", "2/3", 0.1328], ["Ge", "2b", 0, 0, 0.25], ["C", "4f", "1/3", "2/3", 0.572]], "relaxed_in": "r²SCAN", "starting_structure": "a calculated one from the Materials Project"}, "notes_on_the_results": {"notes": ["Harmonic phonons in the learned potential PET-MAD, which learned r²SCAN, from moving each atom in a supercell at least 10 Å across. The potential itself relaxed the crystal, to 12.35 Å³ per atom, and every value here is for that structure, which DFT didn't relax.", "Stability: there are imaginary modes at 2 of the 8 wavevectors that were calculated. The lowest mode is 24i cm⁻¹ at q = (1/6, 1/6, 0). It has 90% of its kinetic energy on Ge, and moves the atoms mostly perpendicular to c. Ge moves furthest. So in this potential the crystal would distort at 0 K. A potential can invent such a mode, and only DFT can settle it. The interpolation between the waves goes down to 40i cm⁻¹, which may be its own error. Here q is in the reciprocal axes of the conventional cell.", "At Γ the optical modes are at 79 (×2), 84 (×2), 107 (×2), 138, 145, 162 (×2), 175 (×2), 240 (×2), 245, 245 (×2), 259, 304, 379, 386, 530, 535, 567 (×2), 568 (×2), 575 (×2), 576 (×2), 626 and 631 cm⁻¹. The whole spectrum's top is 658 cm⁻¹.", "On the zone's boundary, where a wave doubles the cell, the lowest mode at each point is 45 cm⁻¹ at A, 95 cm⁻¹ at M and 95 cm⁻¹ at L.", "The following don't count as values, since they need every mode to be real. With every imaginary mode, which is 0.6% of all, taken as a real one of the same size, the sums over the zone give a mean frequency of 346 cm⁻¹, a zero-point energy of 64.3 meV per atom, and at 298 K an entropy of 20.0 and a heat capacity of 19.4 J/(K·mol of atoms). The lowest gap in the spectrum runs from 386 to 530 cm⁻¹.", "Along (ζ, 0, 0), ζ = 0: 0 (×3), 79 (×2), 84 (×2), 107 (×2), 138, 145, 162 (×2), 175 (×2), 240 (×2), 245, 245 (×2), 259, 304, 379, 386, 530, 535, 567 (×2), 568 (×2), 575 (×2), 576 (×2), 626, 631; ζ = 5/24*: 21i, 36, 75, 79, 123, 142, 145, 146, 176, 191, 197, 198, 202, 231, 238, 244, 247, 248, 251, 271, 294, 311, 358, 360, 542, 542, 568, 568, 574 (×2), 579, 581, 590, 591, 619, 620; ζ = 1/4*: 20, 41, 78, 80, 144, 158, 161, 165, 189, 201, 206, 209, 212, 242, 247, 248, 255, 261, 268, 282, 304, 316, 352, 352, 544, 544, 568, 568, 574 (×2), 580, 582, 597, 598, 620, 620; ζ = 1/2: 95, 95, 126, 128, 199, 204, 233, 238, 243, 244, 247, 248, 257, 258, 260, 265, 266, 268, 312, 316, 330, 334, 375, 376, 539, 543, 550, 554, 569, 571, 572, 574, 625, 627, 656, 658.", "Along (ζ, ζ, 0), ζ = 0: as above; ζ = 1/8*: 40i, 8i, 82, 85, 126, 147, 147, 152, 177, 194, 200, 202, 202, 235, 238, 247, 248, 251, 252, 274, 294, 310, 357, 359, 542, 543, 569, 570, 572, 573, 584, 585, 589, 590, 618, 619; ζ = 1/3: 106 (×2), 108 (×2), 201, 202, 243 (×2), 244 (×2), 251, 259, 277 (×2), 277 (×2), 283, 295, 315, 319, 334 (×2), 336 (×2), 547 (×2), 549 (×2), 587, 590, 623, 625 (×2), 626, 627 (×2); ζ = 1/2: 95, 95, 126, 128, 199, 204, 233, 238, 243, 244, 247, 248, 257, 258, 260, 265, 266, 268, 312, 316, 330, 334, 375, 376, 539, 543, 550, 554, 569, 571, 572, 574, 625, 627, 656, 658.", "Along (0, 0, ζ), ζ = 0: as above; ζ = 1/4*: 23 (×2), 37, 65 (×2), 94 (×2), 106 (×2), 108, 164 (×2), 173, 173 (×2), 227, 241 (×2), 244 (×2), 273, 300, 380, 385, 530, 534, 567 (×2), 568 (×2), 575 (×2), 576 (×2), 627, 630; ζ = 1/2: 45 (×4), 73 (×2), 102 (×4), 169 (×4), 201 (×2), 243 (×4), 289 (×2), 383 (×2), 532 (×2), 568 (×4), 575 (×4), 628 (×2)."], "on_the_method": {"caveats": ["Stability: there are imaginary modes at 2 of the 8 wavevectors that were calculated.", "Ge moves furthest. So in this potential the crystal would distort at 0 K. A potential can invent such a mode, and only DFT can settle it. The interpolation between the waves goes down to 40i cm⁻¹, which may be its own error.", "The following don't count as values, since they need every mode to be real. With every imaginary mode, which is 0.6% of all, taken as a real one of the same size, the sums over the zone give a mean frequency of 346 cm⁻¹, a zero-point energy of 64.3 meV per atom, and at 298 K an entropy of 20.0 and a heat capacity of 19.4 J/(K·mol of atoms)."]}}, "run_times": {"this_calculation": ["The learned potential PET-MAD, relaxation, and finite-displacement phonons in a supercell (288 atoms, 72 displacements): 56 s on 4 vCPUs (AMD EPYC).", "phonopy, phonon spectrum and thermal properties from given force constants (12 atoms): 1 s on 4 vCPUs (AMD EPYC).", "phonopy, phonon dispersion from given force constants (12 atoms): 1 s on 4 vCPUs (AMD EPYC).", "Together these used 3.9 vCPU-minutes."]}}